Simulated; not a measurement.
{"material": "amorphous SiO₂/largely crystalline HfO₂ with an oxide layer of 75% Ra and 25% Dy", "family": "dipole layers between amorphous silica and largely crystalline hafnia", "design": {"dopant": "Ra", "codopant": "Dy", "share": 25}, "added_cations_1e14_per_cm2": {"Dy": 1.81, "Ra": 5.44}, "method": "Learned potentials made this structure. NEP89 quenched the two films, and PET-MAD relaxed them, and then, with every mass set to 25 u, melted the middle of the stack at 5000 K, held it at 3200 K for 4.5 ps, cooled it to 1400 K in 9 ps and then to 100 K, and relaxed it. r²SCAN in our DFT code at 500 eV (PAW, Γ point, dipole correction) then relaxed it for up to 12 steps, towards 0.12 eV/Å. Atoms tagged 0 stayed where the potentials put them, and those tagged 2 moved as one body. The undoped stacks' and crystalline oxides' values were calculated beforehand in our DFT code, with the same PAW files. A threshold shift is the vacuum step of a blank, which is the same stack with a layer of HfO₂, less this stack's. The learned potential is poor for open 4f shells, so it melted Y in place of Dy, and only the DFT relaxation tells the two apart. There Dy is trivalent, with its 4f electrons held in the core, so their levels are left out of the gap.", "check_against_measurements": "This method missed its check: for six elements, differences between mean shifts were 0.32 V off, where 0.25 was allowed and predicting no change gives 0.44. That supports a large change's direction, and not its size. The other quantities are unchecked. Measured with Dy alone, in other stacks: about −0.25 V from a 1 nm cap, of which an unknown share reached the interface (Van Elshocht et al., Journal of Vacuum Science and Technology B 27, 209, 2009). No measured shift was compared for Ra.", "limits": "There is no silicon channel, gate metal or fixed charge, and the layer was put at the interface by hand. The potentials have no explicit long-range electrostatics. PET-MAD's energies favour large dipoles more than r²SCAN's do, so it probably exaggerates differences between layers. The slab's free faces can set its gap. The melt's height is fixed by an assumed volume for each oxide, which the added thickness mostly repeats.", "note": "This is one small glass. Its step scatters from glass to glass by 0.6 to 1.2 V, depending on the layer, so only the mean of many is a prediction. A state's shares are as our DFT code divides it among the atoms, and another division would give other shares.", "caution": "Some of these results are doubtful; see the notes after them.", "zero_of_the_shifts": "The blank only adds HfO₂ to HfO₂, which should shift nothing, yet its vacuum step lies 0.26 ± 0.05 V from that of the stack with no layer, for an unknown cause. So the zero of these shifts is unsure by about that much, and those from the blank were mostly more negative than the measured ones.", "threshold_shift_of_all_cells_V": {"mean": -1.025, "standard_error": 0.08, "cells": 124, "mean_from_the_stack_with_no_layer": -0.768}, "r2SCAN": {"vacuum_step_hafnia_less_silica_eV": 0.244, "slab_gap_eV": 3.393, "highest_filled_state_shares": {"O": 0.95, "Si": 0.0, "Hf": 0.04, "Ra": 0.01, "Dy": 0.0}, "lowest_empty_state_shares": {"O": 0.58, "Si": 0.17, "Hf": 0.02, "Ra": 0.21, "Dy": 0.02}, "threshold_shift_V": -1.51, "largest_force_left_eV_per_angstrom": 0.099, "dopants": {"Dy": {"effective_coordination_number": 5.54, "oxygen_bond_angstrom": 2.265, "share_of_its_oxygens_on_Si": 0.5, "share_of_its_oxygens_on_Hf": 0.5}, "Ra": {"effective_coordination_number": 5.99, "oxygen_bond_angstrom": 2.812, "share_of_its_oxygens_on_Si": 0.33, "share_of_its_oxygens_on_Hf": 0.67}}, "Si_O_Si_bridges": 45, "oxygens_on_one_Si": 6, "O_O_bonds": 0}, "structure_from_the_learned_potentials": {"cell_angstrom": [10.5, 10.5, 30.0], "elements": "O O Si O O O O O O Si Si O Si Si Si O O O Si O O O Si O O O Si Si O O Si O O O Si O Si O O Si O O O O O Si O Si O Si Si O O Si Si Si O O O O O Si O O O O Si Si O O O O Hf O O Hf Hf O O Hf O O O Hf O O O O O O O O O Hf O O O Hf Hf O O Hf O Hf O O Hf O Hf O Hf O O O Hf O Hf Hf O O O O O Hf Hf O Hf Hf Hf Hf O O O O O O Hf O O O O Hf O O Ra O O Ra Dy O Ra Dy Ra O O O O O Ra O Ra", "tags": "01111011100000101111101111100001011011100010001001100011011011101101010121122121111122211211222211222111122221212111122222112112111111221122222211111111111111111", "positions_angstrom": [[4.499, 5.243, 8.085], [1.903, 2.569, 9.77], [8.111, 7.206, 13.628], [8.514, 8.759, 13.671], [5.258, 8.512, 11.377], [5.368, 9.921, 7.915], [7.504, 7.667, 10.17], [2.894, 9.475, 12.231], [9.765, 6.301, 10.739], [0.792, 3.009, 8.736], [7.914, 2.068, 6.461], [8.447, 5.785, 8.594], [2.76, 0.124, 5.721], [0.438, 2.083, 5.951], [8.887, 7.016, 9.596], [2.792, 8.955, 5.307], [0.986, 9.189, 14.012], [9.875, 8.324, 9.244], [10.081, 5.494, 12.071], [4.461, 3.403, 10.459], [0.992, 0.179, 9.972], [0.823, 3.657, 5.566], [6.256, 7.213, 11.114], [6.333, 0.712, 9.884], [10.463, 1.839, 11.646], [7.896, 2.399, 10.852], [2.446, 5.816, 11.895], [3.788, 9.513, 8.108], [1.086, 4.467, 8.017], [6.609, 2.054, 5.456], [2.963, 7.455, 6.138], [5.548, 5.918, 10.45], [4.731, 3.863, 5.831], [4.842, 2.639, 13.081], [4.379, 4.974, 9.764], [4.02, 1.155, 5.302], [1.455, 8.745, 12.576], [4.622, 0.654, 11.48], [8.863, 0.023, 10.145], [8.201, 5.135, 7.138], [9.337, 1.757, 5.708], [6.716, 5.608, 6.568], [9.174, 4.137, 12.052], [8.079, 3.522, 7.165], [2.84, 0.066, 7.34], [6.01, 0.874, 8.331], [2.974, 5.572, 10.352], [5.057, 2.26, 5.989], [9.622, 5.495, 6.367], [9.379, 2.93, 11.01], [4.174, 2.268, 11.671], [3.342, 8.028, 7.615], [1.396, 0.926, 5.261], [5.08, 5.308, 6.556], [4.09, 9.646, 11.147], [10.206, 9.643, 10.17], [7.493, 1.018, 7.652], [2.559, 1.837, 11.961], [6.924, 6.831, 12.56], [1.676, 6.366, 6.155], [1.695, 7.262, 12.022], [7.62, 0.797, 10.848], [9.929, 3.276, 9.556], [4.261, 6.503, 5.758], [3.481, 9.548, 9.687], [10.177, 2.163, 14.437], [0.707, 5.04, 6.504], [1.401, 1.504, 10.874], [0.707, 1.94, 7.533], [3.515, 5.57, 13.009], [5.08, 1.998, 7.602], [7.58, 0.429, 12.402], [9.084, 4.645, 23.2], [5.559, 10.08, 21.042], [1.888, 1.992, 16.324], [3.832, 2.058, 24.306], [7.332, 2.059, 24.308], [6.976, 2.324, 18.832], [5.581, 6.007, 24.681], [0.16, 0.6, 20.488], [7.451, 10.353, 18.929], [2.039, 10.134, 21.107], [7.501, 4.818, 18.744], [7.16, 0.99, 17.158], [0.328, 8.781, 22.924], [9.085, 3.203, 24.73], [3.832, 8.78, 22.921], [4.681, 5.246, 18.881], [5.752, 4.745, 16.147], [3.836, 6.059, 22.722], [9.451, 6.272, 13.347], [9.045, 4.588, 21.002], [7.326, 8.779, 22.923], [9.077, 9.893, 23.208], [7.33, 6.061, 22.722], [9.078, 0.759, 24.68], [2.281, 4.838, 21.027], [0.45, 5.812, 20.43], [5.58, 9.897, 23.21], [7.337, 3.53, 22.914], [2.081, 3.2, 24.724], [10.401, 1.64, 16.288], [3.323, 0.106, 18.68], [5.785, 3.786, 17.846], [9.252, 7.042, 20.502], [0.333, 6.061, 22.721], [5.585, 4.647, 23.199], [5.581, 0.762, 24.687], [0.329, 7.304, 24.31], [8.934, 10.055, 21.126], [3.831, 7.305, 24.31], [8.794, 2.617, 17.095], [9.076, 8.449, 24.735], [9.018, 1.956, 20.458], [9.073, 3.412, 19.051], [0.097, 4.647, 18.855], [7.451, 5.836, 20.572], [0.331, 2.057, 24.304], [2.08, 6.005, 24.677], [3.835, 3.529, 22.912], [2.08, 0.758, 24.677], [0.328, 0.81, 22.721], [2.555, 2.209, 20.3], [7.096, 1.064, 20.542], [7.327, 7.304, 24.312], [8.948, 7.972, 17.687], [2.42, 1.788, 18.232], [2.08, 9.892, 23.205], [8.638, 8.684, 19.524], [3.956, 3.842, 20.318], [6.813, 7.543, 19.753], [5.203, 2.15, 20.658], [0.406, 1.74, 18.636], [3.903, 3.086, 18.294], [3.838, 0.81, 22.723], [2.08, 8.448, 24.733], [3.812, 0.6, 20.644], [10.265, 10.209, 16.11], [7.328, 0.81, 22.724], [0.333, 3.53, 22.91], [5.578, 8.452, 24.739], [2.084, 4.644, 23.199], [9.081, 6.007, 24.679], [5.583, 3.205, 24.725], [1.222, 8.41, 17.399], [5.631, 4.863, 21.134], [5.751, 2.111, 16.431], [7.769, 3.676, 14.542], [8.445, 8.969, 15.898], [10.454, 9.641, 19.2], [6.012, 7.126, 17.261], [9.68, 0.198, 13.524], [5.594, 0.109, 14.096], [1.579, 7.142, 19.591], [1.078, 4.89, 12.147], [6.444, 9.649, 16.5], [7.649, 6.886, 15.133], [8.046, 0.74, 15.292], [3.968, 7.389, 20.492], [0.085, 9.242, 11.719], [3.422, 3.912, 14.876]]}, "structure_after_r2SCAN": {"cell_angstrom": [10.5, 10.5, 30.0], "elements": "O O Si O O O O O O Si Si O Si Si Si O O O Si O O O Si O O O Si Si O O Si O O O Si O Si O O Si O O O O O Si O Si O Si Si O O Si Si Si O O O O O Si O O O O Si Si O O O O Hf O O Hf Hf O O Hf O O O Hf O O O O O O O O O Hf O O O Hf Hf O O Hf O Hf O O Hf O Hf O Hf O O O Hf O Hf Hf O O O O O Hf Hf O Hf Hf Hf Hf O O O O O O Hf O O O O Hf O O Ra O O Ra Dy O Ra Dy Ra O O O O O Ra O Ra", "tags": "01111011100000101111101111100001011011100010001001100011011011101101010121122121111122211211222211222111122221212111122222112112111111221122222211111111111111111", "positions_angstrom": [[4.499, 5.243, 8.085], [1.906, 2.518, 9.749], [7.89, 6.972, 13.698], [8.195, 8.537, 13.888], [5.24, 8.53, 11.367], [5.368, 9.921, 7.915], [7.443, 7.704, 10.08], [2.887, 9.495, 12.207], [9.599, 6.32, 10.835], [0.792, 3.009, 8.736], [7.914, 2.068, 6.461], [8.447, 5.785, 8.594], [2.76, 0.124, 5.721], [0.438, 2.083, 5.951], [8.852, 7.024, 9.608], [2.792, 8.955, 5.307], [1.044, 9.165, 14.041], [9.916, 8.264, 9.256], [9.894, 5.431, 12.127], [4.498, 3.405, 10.459], [1.026, 0.132, 10.09], [0.823, 3.657, 5.566], [6.221, 7.23, 11.054], [6.38, 0.614, 9.858], [10.501, 1.859, 11.705], [7.921, 2.226, 10.892], [2.388, 5.62, 11.983], [3.788, 9.513, 8.108], [1.086, 4.467, 8.017], [6.609, 2.054, 5.456], [2.963, 7.455, 6.138], [5.479, 5.968, 10.382], [4.731, 3.863, 5.831], [4.906, 2.515, 13.094], [4.337, 4.964, 9.781], [4.02, 1.155, 5.302], [1.522, 8.663, 12.625], [4.555, 0.682, 11.337], [8.922, -0.075, 10.169], [8.201, 5.135, 7.138], [9.337, 1.757, 5.708], [6.716, 5.608, 6.568], [9.015, 4.076, 12.057], [8.079, 3.522, 7.165], [2.84, 0.066, 7.34], [6.01, 0.874, 8.331], [2.924, 5.495, 10.405], [5.057, 2.26, 5.989], [9.622, 5.495, 6.367], [9.359, 2.861, 11.06], [4.196, 2.283, 11.684], [3.342, 8.028, 7.615], [1.396, 0.926, 5.261], [5.08, 5.308, 6.556], [4.067, 9.655, 11.107], [10.263, 9.56, 10.232], [7.493, 1.018, 7.652], [2.565, 1.922, 12.004], [6.874, 6.715, 12.443], [1.676, 6.366, 6.155], [1.917, 7.168, 12.239], [7.638, 0.633, 10.883], [9.934, 3.234, 9.592], [4.261, 6.503, 5.758], [3.442, 9.482, 9.663], [9.369, 1.768, 14.549], [0.707, 5.04, 6.504], [1.408, 1.516, 10.926], [0.707, 1.94, 7.533], [3.341, 5.037, 13.073], [5.08, 1.998, 7.602], [7.537, 0.123, 12.379], [8.054, 4.18, 23.4], [4.504, 9.633, 21.229], [0.836, 1.824, 16.551], [2.802, 1.593, 24.505], [6.302, 1.594, 24.507], [5.956, 1.888, 19.029], [4.551, 5.542, 24.88], [-0.882, 0.135, 20.667], [6.405, 9.891, 19.116], [1.01, 9.702, 21.3], [6.52, 4.401, 18.951], [6.158, 0.576, 17.366], [-0.702, 8.316, 23.124], [8.055, 2.738, 24.929], [2.802, 8.316, 23.121], [3.732, 4.828, 19.037], [4.914, 4.349, 16.311], [2.806, 5.594, 22.922], [9.328, 6.191, 13.437], [8.01, 4.124, 21.211], [6.296, 8.315, 23.122], [8.047, 9.428, 23.407], [6.3, 5.596, 22.922], [8.048, 0.294, 24.879], [1.274, 4.388, 21.227], [-0.527, 5.371, 20.623], [4.55, 9.432, 23.41], [6.307, 3.066, 23.113], [1.051, 2.735, 24.923], [9.358, 1.278, 16.431], [2.239, -0.274, 18.827], [4.841, 3.401, 18.014], [8.239, 6.575, 20.689], [-0.697, 5.596, 22.92], [4.555, 4.182, 23.398], [4.551, 0.297, 24.886], [-0.701, 6.839, 24.51], [7.909, 9.578, 21.323], [2.801, 6.84, 24.51], [7.819, 2.362, 17.294], [8.046, 7.984, 24.934], [7.981, 1.481, 20.66], [8.086, 2.976, 19.276], [-0.857, 4.152, 19.094], [6.432, 5.393, 20.763], [-0.699, 1.593, 24.504], [1.05, 5.54, 24.876], [2.805, 3.064, 23.112], [1.05, 0.293, 24.877], [-0.702, 0.345, 22.92], [1.554, 1.81, 20.48], [6.057, 0.606, 20.732], [6.297, 6.84, 24.511], [7.892, 7.538, 17.869], [1.378, 1.459, 18.418], [1.05, 9.427, 23.405], [7.625, 8.213, 19.718], [2.974, 3.429, 20.49], [5.802, 7.104, 19.954], [4.188, 1.704, 20.874], [-0.632, 1.28, 18.835], [2.972, 2.636, 18.486], [2.808, 0.345, 22.922], [1.05, 7.983, 24.932], [2.765, 0.184, 20.835], [9.673, 9.82, 16.036], [6.298, 0.346, 22.923], [-0.697, 3.065, 23.11], [4.548, 7.987, 24.939], [1.054, 4.179, 23.398], [8.051, 5.542, 24.878], [4.553, 2.74, 24.925], [0.554, 8.186, 17.732], [4.62, 4.418, 21.333], [4.8, 1.687, 16.53], [6.975, 3.62, 14.663], [7.752, 8.642, 16.097], [9.422, 9.205, 19.358], [5.232, 6.74, 17.363], [9.552, -0.239, 13.713], [5.381, -0.11, 14.035], [0.567, 6.69, 19.775], [0.905, 4.883, 12.103], [5.636, 9.254, 16.48], [7.235, 6.491, 15.075], [7.427, 0.384, 15.798], [3.013, 6.97, 20.692], [0.122, 9.035, 11.744], [2.795, 3.198, 14.9]]}, "notes_on_the_results": {"known_limit": "Where our DFT code holds a lanthanide's 4f shell in the core, it uses pslibrary's PAW files with an added f projector. That projector was set by agreement with VASP, so a repeat in VASP isn't wholly independent. "}, "run_times": ["melt and quench of 2 cells with the learned potential PET-MAD, 64 runs (161 atoms): 2,037 to 5,938 s each on 4 vCPUs (AMD EPYC, Intel Xeon).", "r²SCAN relaxation in our DFT code, 127 runs (161 atoms): 320 to 2,757 s each on 16 vCPUs (AMD EPYC, Intel Xeon).", "HSE06 single point in our DFT code, 4 runs (161 atoms): 553 to 1,303 s each on 16 vCPUs (AMD EPYC, Intel Xeon)."]}